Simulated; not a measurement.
{"formula": "LaNiO2", "space_group": "P4/mmm", "property": "the elastic constants, and the bulk, shear and Young's moduli", "method": {"name": "small strains, starting from the crystal as relaxed in PBEsol", "program": "our DFT code", "run_in": "PBEsol", "as_run": ["Our DFT code strained the relaxed crystal, in PBEsol."], "in_general": "The cell is strained slightly along each independent direction, its atoms are relaxed, and the elastic constants are read from the stresses, in the ground state's own method and magnetic order. The moduli are Hill's means for a dense polycrystal at 0 K. They say how a perfect crystal gives at first, and nothing of when it yields or breaks. Our DFT code, VASP or ABINIT gives the forces and stresses, and our own scripts fit the constants to them. Outside our DFT code they also relax the atoms, and they correct VASP's stress for its cutoff.", "caveats": ["The ground state's runs didn't search the filling of the open d or f shell, so a state of lower energy, perhaps with a gap, may have been missed."]}, "notes": ["Our DFT code strained the relaxed crystal, in PBEsol."], "values": {"bulk_modulus_in_GPa": 166, "shear_modulus_in_GPa": 73, "Young's_modulus_in_GPa": 192}, "structure": {"cell": {"a": 3.896, "c": 3.345}, "sites": [["La", "1a", 0, 0, 0], ["Ni", "1d", 0.5, 0.5, 0.5], ["O", "2e", 0, 0.5, 0.5]], "relaxed_in": "PBEsol", "starting_structure": "a calculated one from the Materials Project"}, "notes_on_the_results": {"notes": ["Elastic constants in GPa (atoms relaxed under strains of about 2%, x along a and y in the plane of a and b): C₁₁ = 324, C₁₂ = 133, C₁₃ = 85.5, C₃₃ = 255, C₄₄ = 51.1, C₆₆ = 82.1.", "A polycrystal, by Hill's mean: bulk modulus 166 GPa, shear modulus 73.4 GPa, Young's modulus 192 GPa, Poisson's ratio 0.31."]}, "run_times": {"this_calculation": ["Our DFT code, PBEsol relaxation in a fixed cell for the elastic constants, 5 runs (8 atoms, 13×13×13 k-mesh, spin-polarised, 1 step): 18 to 50 s each on 16 vCPUs, summing to 2.5 min."]}}